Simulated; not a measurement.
{"formula": "ScCo2", "space_group": "Fd-3m", "property": "relaxed structure and ground state", "method": {"name": "r²SCAN+rVV10", "program": "dft", "in_general": "The crystal is relaxed with density functional theory in a plane-wave PAW code, using r²SCAN+rVV10, with spin. That is r²SCAN, a meta-GGA functional, with the nonlocal rVV10 term for dispersion forces. DFT starts from a learned potential's guess (PET-MAD or PET-OMat) where that lies near the starting structure, and from the starting structure too where the guess goes far. A few collinear magnetic orders are tried wherever a moment survives, and the relaxation keeps the starting symmetry unless such an order lowers it. All this is at 0 K, for perfectly ordered crystals, without zero-point energy, spin–orbit coupling or a Hubbard U.", "caveats": ["In our tests, without rVV10, r²SCAN made most magnetic metals' net moments too large, a few by over half. A weak moment can be several times too large, and even a large one may not be real.", "r²SCAN puts the magnetic metals Cr, Fe and Co too low in energy beside many of their compounds, so one that has been made can seem unstable, most of all where that element is among its competing phases. In our tests, the formation energies of CoSb, Co₂P, Zr₂Co, HfCo₂, FeGe, FeSi and Cr₃Si lay about 0.1 to 0.2 eV per atom above measured ones, but those of Pt's alloys with Cr or Fe (CrPt₃, FePt, FePt₃ and Fe₃Pt) lay about as far below."]}, "notes": ["r²SCAN puts the magnetic metals Cr, Fe and Co too low in energy beside many of their compounds, so one that has been made can seem unstable, most of all where that element is among its competing phases. In our tests, the formation energies of CoSb, Co₂P, Zr₂Co, HfCo₂, FeGe, FeSi and Cr₃Si lay about 0.1 to 0.2 eV per atom above measured ones, but those of Pt's alloys with Cr or Fe (CrPt₃, FePt, FePt₃ and Fe₃Pt) lay about as far below.", "In our tests, without rVV10, r²SCAN made most magnetic metals' net moments too large, a few by over half. A weak moment can be several times too large, and even a large one may not be real."], "values": {"volume_Å3_per_atom": 13.52, "density_g_per_cm3": 6.66, "formation_energy_eV_per_atom": -0.274, "cohesive_energy_eV_per_atom": 5.01, "band_gap_eV": 0.0, "magnetic_order": "ferromagnetic", "net_spin_moment_μB_per_formula_unit": 2.08, "largest_atomic_spin_moment_μB": 1.51}, "structure": {"origin_choice": 2, "cell": {"a": 6.872}, "sites": [["Sc", "8a", 0.125, 0.125, 0.125], ["Co", "16d", 0.5, 0.5, 0.5]], "relaxed_in": "r²SCAN+rVV10", "starting_structure": "a measured one from the Crystallography Open Database", "before_relaxation": {"space_group": "Fd-3m", "origin_choice": 2, "cell": {"a": 6.89}, "sites": [["Sc", "8a", 0.125, 0.125, 0.125], ["Co", "16d", 0.5, 0.5, 0.5]]}}, "measured": ["Measured at an unlisted temperature: a = 6.890 Å (Voprosy Teorii i Primeneniya Redkozem Metal., Akad. Nauk SSSR 1983, 153, 1964; COD 1524430). The relaxed volume is 0.8% smaller."], "notes_on_the_results": {"notes": ["Relaxed ScCo₂: space group Fd-3m, 6 atoms in the primitive cell, 13.52 Å³ per atom, 6.66 g/cm³", "Neighbours: Sc has 12 Co at 2.85 Å and 4 Sc at 2.98 Å. Co has 6 Co at 2.43 Å and 6 Sc at 2.85 Å [icosahedron].", "Formation energy: −0.274 eV per atom, from hcp Sc (space group P6_3/mmc, ferromagnetic in r²SCAN+rVV10, unlike the real metal; the moments lower it by about 40 meV per atom) and ferromagnetic fcc Co (space group Fm-3m, lower in r²SCAN+rVV10 than its usual form).", "Cohesive energy: 5.01 eV per atom, from free atoms. The elements' own are Sc 4.21, Co 4.99. The calculated values leave out spin–orbit coupling, which lowers the cohesive energy of this crystal by 0.08 eV per atom, to 4.93. That estimate has only the changes in the elements' own cohesive energies.", "Magnetism: ferromagnetic, with a net moment of 2.08 μB per formula unit (μ₀M = 0.598 T). The moments within atomic spheres, whose radii are about 0.4 of each atom's shortest bond and so grow with it, are Sc −0.42, Co 1.51 μB. The opposed moments on Sc are too small to count in the order's name, and over 0.5 μB they would make it ferrimagnetic.", "This is the lowest state found from seven collinear starts. On the structure relaxed from parallel spins, rougher runs with fewer k-points give the states these energies in meV per Co, by the share of Co–Co pairs that are opposed: parallel, 0; 1/4 at 2.43 Å and half at 4.21 Å, +90; 1/3 at 2.43 Å and 2/3 at 4.21 Å, +123; 2/3 at 2.43 Å and 2/3 at 4.21 Å (1.0 μB on Co), +177. With each relaxed and with the full k-points, the best other state lies 72 meV per Co higher. The list leaves out further states, from +214 up.", "Band gap (r²SCAN+rVV10): none, so it is a metal. The density of states at the Fermi level, averaged over about 0.1 eV, is 0.96 per eV per atom. Its spin polarisation is 61%, in favour of the minority spin."]}, "run_times": {"this_calculation": ["r²SCAN+rVV10 single point, 2 runs (6 atoms, spin-polarised): 7 s (7×7×7 k-mesh, light settings) and 8 s (5×5×5 k-mesh) on 4 vCPUs (Intel Xeon).", "r²SCAN+rVV10 relaxation (6 atoms, 8×8×8 k-mesh, spin-polarised, 5 steps): 10 s on 4 vCPUs (Intel Xeon).", "r²SCAN+rVV10 relaxation, 3 runs (spin-polarised): from 8 s (6 atoms, 8×8×8 k-mesh, 2 steps) to 35 s (12 atoms, 256 k-points, 7 steps) on 16 vCPUs, summing to 65 s.", "r²SCAN+rVV10 single point, 8 runs: from 3 s (6 atoms, 7×7×7 k-mesh, light settings) to 21 s (12 atoms, 216 k-points, spin-polarised, light settings) on 4 vCPUs (Intel Xeon), summing to 75 s.", "r²SCAN+rVV10 single point, 2 runs (12 atoms, spin-polarised): 13 s (256 k-points, light settings) and 21 s (578 k-points) on 16 vCPUs.", "r²SCAN+rVV10 single point with band energies (6 atoms, 10×10×10 k-mesh, bands at 108 k-points, spin-polarised): 5 s on 16 vCPUs (AMD EPYC).", "Together these used 34 vCPU-minutes."]}}